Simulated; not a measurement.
{"formula": "V2WIr3", "space_group": "P4/mmm", "property": "optical response and colour of a metal", "method": {"name": "r²SCAN", "program": "dft", "known_error": "In our tests on 21 metals, its reflectance near 633 nm missed the measured one by 4 percentage points in the median, but by 19 to 28 in copper, TiN and AuAl₂, and in an earlier test by 38 in VN."}, "notes": ["The spectrum is that of independent particles, without local fields or spin–orbit coupling. The free electrons' damping isn't calculated, but taken as 0.1 eV. The transitions between bands are smeared by 0.1 eV, and their lifetimes, which would smooth peaks and dips, are left out.", "A reflectance is a flat surface's at normal incidence, and the colour is that of its mirror reflection in daylight. They and ε are means over polarisations. The film is free-standing and has that mean ε, and the sunlight is AM1.5G. The sphere is far smaller than the wavelength, and a value for a range is a mean over photon energy. The dip is the lowest clear local minimum from 390 to 750 nm, and its place is only rough.", "The lowest plasmon is taken as the first energy at which ε₁ rises through zero with an ε₂ under 2, or under 5 if that zero is sharp."], "structure": {"cell": {"a": 2.748, "c": 11.179}, "sites": [["V", "2g", 0, 0, 0.3376], ["W", "1a", 0, 0, 0], ["Ir", "1d", 0.5, 0.5, 0.5], ["Ir", "2h", 0.5, 0.5, 0.1741]], "relaxed_in": "r²SCAN", "starting_structure": "a calculated one from the Alexandria database"}, "values": {"unscreened_plasma_energy_of_free_electrons_eV": 6.78, "least_unscreened_plasma_energy_over_polarisations_eV": 5.92, "polarisation_of_plasmon_and_onset": "across c", "lowest_plasmon_eV": null, "interband_onset_eV": null, "reflectance_percent": {"450 nm": 62, "550 nm": 60, "633 nm": 55, "650 nm": 55}, "permittivity_at_633_nm": {"ε1": 14, "ε2": 29}, "dip_in_reflectance": {"wavelength_nm": 670, "reflectance_percent": 54}, "interband_ε2": {"0.5 eV": 29, "0.75 eV": 18, "1 eV": 19, "1.25 eV": 25, "1.5 eV": 27, "2 eV": 30, "3 eV": 28, "5 eV": 12}, "colour_CIELAB": {"L*": 82, "a*": -2, "b*": -2, "C*": 3}, "sunlight_absorbed_by_an_opaque_piece_percent": 37, "daylight_through_a_10_nm_film_percent": 11, "width_of_hyperbolic_range_eV": 0.0, "absorption_of_a_small_sphere_in_water_um2_per_um3": {"400 to 700 nm": 7.5, "700 to 1350 nm": 4.8}, "mean_interband_ε2_from_800_to_2500_nm": 23}, "ground_state": {"method": "r²SCAN", "program": "dft", "energy_above_hull_meV_per_atom": 41, "magnetic_order": "none"}, "notes_on_the_results": {"notes": ["The free electrons' plasma energy is 6.78 eV (7.2 across c and 5.9 along c). The plasmon is given for light polarised across c, where the crystal conducts best. That polarisation's ε₁ first rises through zero at 1.21 eV, but with an ε₂ of 29 that is too damped to count as a plasmon. That polarisation has no plasmon up to 24 eV.", "Up to 8 eV, the mean ε₂ of the transitions between bands has a local peak of 37 at 2.3 eV. For light polarised across c, the ε₂ of the transitions between bands is already over 1 at 0.3 eV, the lowest energy that is looked at, so no onset is given.", "At 633 nm, depending on the polarisation, it reflects 56% across c and 53% along c, a contrast of 3 points.", "The absorption of a small sphere of it in water has no strong, clear peak between 0.5 and 5 eV, but rises to 41 μm² per μm³ by 5 eV. The sphere's plasmon needs ε₁ near −3.5 and a small ε₂.", "From 2.43 eV to 2.74 eV, ε₁ is negative for one polarisation and positive for another. But to count as hyperbolic it has to be larger in size than ε₂ in both, and no such range is 0.05 eV wide. Within that stretch it comes nearest at 2.68 eV, where ε is −1.9 + 33i across c and 2.2 + 35i along c."]}, "run_times": {"this_property": ["r²SCAN single point with independent-particle optics (6 atoms, 676 k-points, 338-point k-mesh for the optics, 105 bands, k·p interpolation between the k-points): 67 s on 4 vCPUs (AMD EPYC)."]}}